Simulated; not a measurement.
{"formula": "Hf3RhCu2", "space_group": "Cmmm", "property": "relaxed structure and formation energy", "method": {"name": "r²SCAN", "program": "dft", "known_error": "On alloys and other crystals with few anions or none in our tests, it missed measured formation enthalpies by 0.05 eV per atom and volumes by 1.5% on average. Its competing phases and elements may have used any of our builds. Put on one zero, their energies agreed within 0.13 meV per atom in nine of ten, but about one magnetic run in fifty ended in another state."}, "notes": ["A learned potential took the relaxation's first steps, and DFT finished it. No distortion of lower symmetry was looked for, except any that an order of spins or orbitals brings, so the crystal may be unstable against one.", "The values with spin–orbit coupling rest on a further run, with no atom moved. All the others leave it out.", "The hull is built from a list of measured and predicted phases of these elements, in the same method. Most of those were relaxed by a learned potential and then loosely by DFT, which in a few left the potential's cell as it was.", "In our tests the cohesive energies of 22 transition metals missed by 0.4 eV per atom on average, and a compound carries its elements' errors in proportion.", "The states at the Fermi level are averaged over about 0.1 eV.", "A label such as Hf1 counts that element's sites, in the structure's order.", "The formation energy is relative to hcp Hf, fcc Rh and fcc Cu.", "Our list of phases has no other structure of this formula, so none was compared."], "values": {"formation_energy_eV_per_atom": -0.377, "energy_above_hull_meV_per_atom": 56, "cohesive_energy_eV_per_atom": 5.76, "band_gap_eV": 0.0, "states_at_fermi_level_per_eV_per_atom": 0.82, "unenhanced_sommerfeld_coefficient_mJ_per_K2_per_mol_of_atoms": 1.94, "density_g_per_cm3": 12.56, "volume_Å3_per_atom": 16.86, "magnetic_order": "none", "formation_energy_with_spin_orbit_eV_per_atom": -0.383, "band_gap_with_spin_orbit_eV": 0.0, "states_at_fermi_level_with_spin_orbit_per_eV_per_atom": 0.83, "dimensions_of_bonding": 3, "is_polar": false, "nearest_neighbours_Å": {"Hf–Cu": 2.78, "Hf–Rh": 2.8}, "neighbours": {"Hf1": "4 Rh at 2.80 Å, 4 Cu at 2.81 Å and 6 Hf (4 at 3.21 and 2 at 3.28 Å)", "Hf2": "6 Cu (2 at 2.78 and 4 at 2.80 Å), 2 Rh at 2.80 Å and 6 Hf (2 at 3.20, 2 at 3.21 and 2 at 3.28 Å)", "Rh": "8 Hf at 2.80 Å, 4 Cu at 3.22 Å and 2 Rh at 3.28 Å", "Cu": "8 Hf (2 at 2.78, 4 at 2.80 and 2 at 2.81 Å), 4 Cu (2 at 3.17 and 2 at 3.28 Å) and 2 Rh at 3.22 Å"}, "lowest_mixture_of_other_formulas": [{"formula": "Hf7Cu10", "space_group": "Cmce", "share_of_atoms": 0.436, "formation_energy_eV_per_atom": -0.19, "structure_is_from": "the Materials Project"}, {"formula": "HfRh", "space_group": "Cmcm", "share_of_atoms": 0.333, "formation_energy_eV_per_atom": -0.946, "structure_is_by_analogy": true}, {"formula": "Hf2Cu", "space_group": "I4/mmm", "share_of_atoms": 0.231, "formation_energy_eV_per_atom": -0.153, "structure_is_from": "the Materials Project"}], "energy_above_that_mixture_meV_per_atom": 56}, "structure": {"cell": {"a": 4.537, "b": 13.584, "c": 3.283}, "sites": [["Hf", "2a", 0, 0, 0], ["Hf", "4i", 0, 0.3331, 0], ["Rh", "2c", 0.5, 0, 0.5], ["Cu", "4j", 0, 0.1683, 0.5]], "relaxed_in": "r²SCAN", "before_relaxation": {"source": "a calculated one from the Alexandria database", "space_group": "Cmmm", "cell": {"a": 4.559, "b": 13.659, "c": 3.31}, "sites": [["Hf", "2a", 0, 0, 0], ["Hf", "4i", 0, 0.3337, 0], ["Rh", "2c", 0.5, 0, 0.5], ["Cu", "4j", 0, 0.1692, 0.5]]}}, "notes_on_the_results": {"notes": ["No lower state came from starting with parallel or opposed spins."]}, "run_times": {"relaxation_and_ground_state": ["The learned potential PET-MAD, first guess at the structure, which DFT may not use (6 atoms): 19 s on 4 vCPUs (AMD EPYC).", "r²SCAN single point, 11 runs: from 10 s (6 atoms, 336 k-points, light settings) to 81 s (12 atoms, 160 k-points, spin-polarised, light settings) on 4 vCPUs (Intel Xeon), summing to 6.9 min.", "r²SCAN single point (12 atoms, 168 k-points, spin-polarised, light settings): 30 s on 16 vCPUs (Intel Xeon).", "r²SCAN relaxation (6 atoms, 384 k-points, 4 steps): 21 s on 4 vCPUs (Intel Xeon).", "r²SCAN single point with band energies (6 atoms, 432 k-points, bands at 358 k-points): 12 s on 16 vCPUs (Intel Xeon).", "r²SCAN single point with density of states (6 atoms, 243 k-points, 1,944-point k-mesh for the density of states): 20 s on 4 vCPUs (Intel Xeon).", "r²SCAN+SOC single point with density of states (6 atoms, 243 k-points, 1,944-point k-mesh for the density of states): 26 s on 16 vCPUs (Intel Xeon).", "Together these used 50 vCPU-minutes."]}}